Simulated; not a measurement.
{"formula": "SrHgRe2O8", "space_group": "C2/m", "property": "effective masses", "method": {"name": "r²SCAN+rVV10 without spin–orbit coupling or phonons, as the bare bands' conductivity masses, averaged over each edge's carriers at 300 K", "program": "The DFT code and BoltzTraP2 26.3.1", "known_error": "We have no test on bands as narrow as its holes', whose masses depend strongly on the functional, and whose real carriers often hop as small polarons, while in our tests the electrons' masses of 12 semiconductors were 8% off HSE06's."}, "notes": ["A carrier's mass is the harmonic mean over directions.", "The distance to the next band is the least at one k-point, among the states within 0.1 eV of the edge.", "A density-of-states mass gives the effective density of states at 300 K, and can lie under the conductivity mass where a band isn't parabolic.", "Spin–orbit coupling on its heavy atoms can change the masses markedly.", "Coordinates of k are in the reciprocal axes of the conventional cell.", "The remaining notes are on the crystal's structure and ground state.", "The gap in r²SCAN+rVV10 is typically 20 to 30% too narrow, by our tests."], "caution": "The crystal's structure or ground state is in some doubt; see the notes after the results.", "structure": {"cell": {"a": 11.269, "b": 6.518, "c": 7.187, "beta": 89.65}, "sites": [["Sr", "2a", 0, 0, 0], ["Hg", "2c", 0, 0, 0.5], ["Re", "4i", 0.3344, 0, 0.7417], ["O", "4i", 0.1889, 0, 0.8214], ["O", "4i", 0.336, 0, 0.504], ["O", "8j", 0.0938, 0.283, 0.1769]], "relaxed_in": "r²SCAN+rVV10", "starting_structure": "a calculated one from the Alexandria database"}, "values": {"electron_mass_mₑ": 1.9, "electron_masses_by_direction_mₑ": {"along b": 1.4, "along a": 1.4, "along c": 5.3}, "electron_density_of_states_mass_mₑ": 2.8, "effective_density_of_conduction_states_at_300_K_per_cm3": 1.2e+20, "conduction_bottom_at": "zone-boundary point k = (0, 0, 0.5)", "distance_to_the_next_conduction_band_eV": 0.0, "hole_mass_mₑ": 7.5, "hole_masses_by_direction_mₑ": {"along c": 4.6, "along a": 10, "along b": 12}, "hole_density_of_states_mass_mₑ": 5.1, "effective_density_of_valence_states_at_300_K_per_cm3": 2.9e+20, "valence_top_at": "zone-boundary point k = (0, 0, 0.5)", "distance_to_the_next_valence_band_eV": 1.77}, "ground_state": {"method": "r²SCAN+rVV10", "program": "dft", "energy_above_hull_meV_per_atom": 93, "magnetic_order": "none"}, "notes_on_the_results": {"notes": ["The remaining notes are on the crystal's structure and ground state.", "The crystal's structure is within 0.1 Å of space group P-3m1.", "The crystal's strongest bonds, judged by their lengths, formed layers before its relaxation, and now form a three-dimensional network."]}, "run_times": {"this_property": ["r²SCAN+rVV10 single point with band energies, 5 runs (12 atoms, 36 k-points): from 9 s (bands at 59 k-points) to 25 s (bands at 274 k-points) on 16 vCPUs (Intel Xeon), summing to 85 s.", "BoltzTraP2, band interpolation and Boltzmann transport (12 atoms, 5 bands, 464 irreducible k-points): 4 s on 4 vCPUs (Intel Xeon).", "Together these used 23 vCPU-minutes."]}}